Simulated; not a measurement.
{"formula": "C12H16ClCuN4O5", "space_group": "P-1", "property": "orbital make-up of the electronic states", "method": {"name": "r²SCAN+rVV10, with Löwdin's projections of the states", "program": "our DFT code", "known_error": "In our tests on 61 crystals, our DFT code and VASP agreed within 0.05 eV on a centre and 1 point on a share nine times in ten, but another choice of orbitals often changes a share by 10 to 60% of itself, and typically moves a centre by 0.1 eV, or by 0.3 for an early metal's d and 0.7 for a metal's p."}, "notes": ["Our DFT code projects the states on free atoms' orbitals, made orthogonal by Löwdin's method, and our own script averages over energy, so counts and shares are approximate.", "A shell's centre is the mean energy of the middle 80% of its filled states, over all its element's atoms, and its marks are the means around their 10% and 90% points. Its count includes its share of the bonds, so a formally empty shell has one too.", "What a shell has below the lowest energy that is counted, as in the 2s bands of N, O and F, is left out, so its count can be short.", "Energies are from the valence-band top, and states are counted down to −12 eV. A shell may have gaps between its marks, so its centre is a mean and needn't be a level. Weight in a distant band can pull a mark far out, and the centre too.", "The shares of the highest filled and the lowest empty state are means over any states that are degenerate with them. Those within 0.3 eV can differ, since a flatter band nearby can outweigh that state.", "The rest of the states lies in shells that aren't named, such as most elements' outer s, or in no orbital, as between the atoms. Most metals' empty p shells aren't projected on, so their neighbours' counts and shares take in part of that weight.", "The remaining notes are on the crystal's structure and ground state.", "r²SCAN+rVV10 puts Cu's and Ag's filled d levels too high, so such a compound's gap is typically 0.6 to 1.1 eV too narrow, and can close."], "structure": {"cell": {"a": 7.568, "b": 9.417, "c": 12.097, "alpha": 111.45, "beta": 98.49, "gamma": 101.98}, "sites": [["N", "2i", 0.0732, 0.3119, 0.382], ["N", "2i", 0.0966, 0.3386, 0.2811], ["N", "2i", 0.2128, 0.7918, 0.8467], ["N", "2i", 0.2993, 0.8618, 0.7808], ["H", "2i", -0.0041, 0.8927, 0.8528], ["H", "2i", 0.0239, 0.2601, 0.0923], ["H", "2i", 0.0866, 0.4357, 0.6289], ["H", "2i", 0.2059, 0.5542, 0.9462], ["H", "2i", 0.1813, 0.51, 0.1463], ["H", "2i", 0.1891, 0.7329, 0.0557], ["H", "2i", 0.26, 0.3372, 0.6114], ["H", "2i", 0.3732, 0.6524, 0.2626], ["H", "2i", 0.2459, 1.0016, 0.1766], ["H", "2i", 0.3237, 0.5472, 0.6687], ["H", "2i", 0.3624, 0.1514, 0.3222], ["H", "2i", 0.405, 0.6877, 0.0635], ["H", "2i", 0.361, 0.1903, 0.0486], ["H", "2i", 0.4245, 0.6349, 0.4898], ["H", "2i", 0.394, 0.4636, 0.1746], ["H", "2i", 0.4251, -0.0279, 0.2699], ["Cu", "2i", 0.1481, 0.8517, 0.6277], ["C", "2i", 0.0173, 0.7765, 0.8377], ["C", "2i", 0.2024, 0.4296, 0.4769], ["C", "2i", 0.2191, 0.4384, 0.6032], ["C", "2i", 0.2388, 0.4703, 0.3096], ["C", "2i", 0.2407, 0.8807, 0.5091], ["C", "2i", 0.28, 0.6798, 0.0014], ["C", "2i", 0.2992, 0.5261, 0.2178], ["C", "2i", 0.3089, 0.5309, 0.4353], ["C", "2i", 0.3353, 0.7597, 0.9216], ["C", "2i", 0.3818, 0.0594, 0.2416], ["C", "2i", 0.4801, 0.8729, 0.8141], ["C", "2i", 0.4914, 0.1884, 0.0973], ["O", "2i", 0.0191, 0.0435, 0.6984], ["O", "2i", 0.018, 0.3109, 0.7937], ["O", "2i", 0.104, 0.1761, 0.9148], ["O", "2i", 0.3106, 0.8981, 0.436], ["O", "2i", 0.3056, 0.2472, 0.799], ["Cl", "2i", 0.1138, 0.1966, 0.8021]], "relaxed_in": "r²SCAN+rVV10", "starting_structure": "a measured one from the Crystallography Open Database"}, "values": {"filled_shells": {"N 2p": {"electrons_per_atom": 3.3, "centre_eV": -5.1, "lower_mark_eV": -9.9, "upper_mark_eV": -0.7}, "H 1s": {"electrons_per_atom": 0.7, "centre_eV": -5.18, "lower_mark_eV": -9.3, "upper_mark_eV": -3.1}, "Cu 3d": {"electrons_per_atom": 9.6, "centre_eV": -0.95, "lower_mark_eV": -3.6, "upper_mark_eV": -0.1}, "C 2p": {"electrons_per_atom": 2.8, "centre_eV": -4.92, "lower_mark_eV": -8.5, "upper_mark_eV": -1.4}, "O 2p": {"electrons_per_atom": 4.6, "centre_eV": -4.21, "lower_mark_eV": -8.5, "upper_mark_eV": -1.2}, "Cl 3p": {"electrons_per_atom": 1.4, "centre_eV": -8.22, "lower_mark_eV": -8.5, "upper_mark_eV": -6.3}}, "shares_within_0.3_eV_of_the_valence_band_top_percent": {"Cu 3d": 58, "C 2p": 15, "N 2p": 12, "O 2p": 8, "H 1s": 2, "the rest": 5}, "shares_within_0.3_eV_of_the_conduction_band_bottom_percent": {"C 2p": 58, "O 2p": 18, "N 2p": 7, "Cu 3d": 4, "H 1s": 3, "the rest": 9}, "shares_of_the_highest_filled_state_percent": {"Cu 3d": 52, "C 2p": 19, "N 2p": 17, "O 2p": 4, "H 1s": 2, "the rest": 5}, "shares_of_the_lowest_empty_state_percent": {"C 2p": 56, "O 2p": 16, "N 2p": 10, "H 1s": 5, "Cu 3d": 4, "the rest": 10}}, "ground_state": {"method": "r²SCAN+rVV10", "program": "our DFT code", "energy_above_hull_meV_per_atom": 446, "magnetic_order": "none"}, "notes_on_the_results": {"notes": ["The remaining notes are on the crystal's structure and ground state.", "Its volume ends 6% smaller than in the measured structure from which it began. The calculation leaves out thermal and zero-point expansion."]}, "run_times": {"this_property": ["Our DFT code, r²SCAN+rVV10 single point with density of states (78 atoms, 36 k-points, 280-point k-mesh for the density of states): 4.9 min on 16 vCPUs (Intel Xeon)."]}}